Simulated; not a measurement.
{"formula": "Ca2AgO2(AsO4)", "space_group": "Cmc2_1", "property": "relaxed structure and formation energy", "method": {"name": "r²SCAN", "program": "dft", "known_error": "On oxides and halides in our tests, it missed measured formation enthalpies by 0.07 eV per atom and volumes by 1% on average. Its competing phases and elements may have used one too. Put on one zero, their energies agreed within 0.13 meV per atom in nine of ten, but about one magnetic run in fifty ended in another state."}, "notes": ["The hull is built from a list of measured and predicted phases of these elements, in the same method. Most of those were relaxed by a learned potential and then loosely by DFT, which in a few left the potential's cell as it was.", "In our tests the cohesive energies of 22 transition metals missed by 0.4 eV per atom on average, and a compound carries its elements' errors in proportion.", "A label such as O1 counts that element's sites, in the structure's order.", "The formation energy is relative to fcc Ag, fcc Ca, black As (not its usual form) and O₂ molecules.", "Our list of phases has no other structure of this formula, so none was compared.", "In our tests on oxides and fluorides of Cu or Ag that is beyond divalent, the gap in r²SCAN was typically 45 to 65% narrower than HSE06's, which may itself be too wide."], "values": {"formation_energy_eV_per_atom": -1.944, "energy_above_hull_meV_per_atom": 68, "cohesive_energy_eV_per_atom": 4.64, "band_gap_eV": 1.5, "gap_is_direct": false, "least_direct_gap_eV": 1.77, "density_g_per_cm3": 4.11, "volume_Å3_per_atom": 14.51, "magnetic_order": "none", "dimensions_of_bonding": 3, "is_polar": true, "nearest_neighbours_Å": {"As–O": 1.69, "Ag–O": 2.0, "Ca–O": 2.29}, "neighbours": {"Ag": "4 O at 2.00 Å [AgO₄ square]", "Ca": "7 O at 2.29 to 2.77 Å", "As": "4 O (3 at 1.69 and 1 at 1.71 Å) [AsO₄ tetrahedron, angles 103 to 115°]", "O1 and O3": "1 As at 1.69 Å and 2 Ca at 2.29 to 2.43 Å", "O2": "1 As at 1.71 Å and 4 Ca (2 at 2.63 and 2 at 2.77 Å)", "O4": "2 Ag at 2.00 Å (89° apart) and 2 Ca at 2.35 and 2.44 Å"}, "shortest_distances_of_other_pairs_Å": {"Ag–Ag": 2.81, "Ag–Ca": 3.22, "Ca–Ca": 3.46}, "lowest_mixture_of_other_formulas": [{"formula": "Ca3(AsO4)2", "space_group": "R3", "share_of_atoms": 0.65, "formation_energy_eV_per_atom": -2.496, "structure_is_from": "the Materials Project"}, {"formula": "CaAg2O4", "space_group": "I4_1/a", "share_of_atoms": 0.35, "formation_energy_eV_per_atom": -1.112, "structure_is_from": "the Materials Project"}], "energy_above_that_mixture_meV_per_atom": 68}, "structure": {"cell": {"a": 9.081, "b": 11.52, "c": 5.549}, "sites": [["Ag", "4a", 0, 0.0179, 0], ["Ca", "8b", 0.1904, 0.3827, 0.0171], ["As", "4a", 0, 0.313, 0.5629], ["O", "4a", 0, 0.3092, 0.2592], ["O", "4a", 0, 0.4488, 0.6882], ["O", "8b", 0.1524, 0.2509, 0.6803], ["O", "8b", 0.1556, 0.0133, 0.2539]], "relaxed_in": "r²SCAN", "before_relaxation": {"source": "a calculated one from the Open Quantum Materials Database", "space_group": "Cmc2_1", "cell": {"a": 8.982, "b": 11.405, "c": 5.58}, "sites": [["Ag", "4a", 0, 0.0231, 0], ["Ca", "8b", 0.1893, 0.3824, 0.0126], ["As", "4a", 0, 0.3139, 0.5516], ["O", "4a", 0, 0.3002, 0.2459], ["O", "4a", 0, 0.4562, 0.6633], ["O", "8b", 0.1559, 0.2532, 0.6786], ["O", "8b", 0.1601, 0.0106, 0.254]]}}, "notes_on_the_results": {"notes": ["DFT reaches this structure both by itself and after a learned potential has taken the relaxation's first steps. No distortion of lower symmetry was looked for, except any that an order of spins or orbitals brings, so the crystal may be unstable against one.", "Through its 4 O, Ag shares edges with 2 Ag and 2 Ca, and corners with 4 Ca. Through its 7 O, Ca shares a face with 1 Ca, edges with 1 Ag, 2 Ca and 1 As, and corners with 2 Ag, 4 Ca and 3 As. Through its 4 O, As shares edges with 2 Ca, and corners with 6 Ca.", "No moments survive from a start with parallel spins.", "The band gap is indirect, from the zone-boundary point k = (0, 1, 0) to the zone-boundary point k = (0.5, 0.5, 0.5). The least direct gap lies at a point near k = (0.16, 0.94, 0.47). Here k is in the reciprocal axes of the conventional cell."]}, "run_times": {"relaxation_and_ground_state": ["The learned potential PET-MAD, first guess at the structure, which DFT may not use (20 atoms): 13 s on 4 vCPUs (AMD EPYC).", "r²SCAN single point, 3 runs (20 atoms): from 27 s (36 k-points, spin-polarised) to 35 s (128 k-points) on 4 vCPUs (AMD EPYC), summing to 97 s.", "r²SCAN relaxation (20 atoms, 36 k-points, 6 steps): 15 s on 16 vCPUs (AMD EPYC).", "r²SCAN relaxation (20 atoms, 24 k-points, 6 steps): 27 s on 4 vCPUs (AMD EPYC).", "r²SCAN single point with band energies (20 atoms, 36 k-points, bands at 56 k-points): 19 s on 16 vCPUs (AMD EPYC).", "r²SCAN single point with band energies, 2 runs (20 atoms, 36 k-points): 20 s (bands at 10 k-points) and 34 s (bands at 31 k-points) on 4 vCPUs (AMD EPYC).", "Together these used 22 vCPU-minutes."]}}